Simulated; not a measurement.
{"formula": "CaInMo2O8", "space_group": "I-4", "property": "Bader charges", "method": {"name": "r²SCAN+U (U = 2.7 eV on Mo), with Bader's analysis of the density", "program": "our DFT code", "known_error": "In our tests on over 100 crystals, our DFT code's and VASP's mean charges of an element differed by 0.01 e in the median, and by about 0.3 e at most, in perchlorates, where our DFT code's match a calculation with all the electrons."}, "notes": ["Sites are numbered by element in the order of the structure's list, and are given only where an element's atoms differ by 0.05 e or more.", "A Bader charge is not an oxidation state: in a salt it's usually smaller, and in an alloy it also counts how the atoms share the space.", "Our own script averages the atoms' charges, and gives any maximum of the density on a bond between two like atoms of a non-metal or metalloid to those atoms.", "The remaining notes are on the crystal's structure and ground state.", "The gap in r²SCAN+U may be too narrow, but a U on Mo or W can also open a gap in a crystal that is really a metal.", "r²SCAN+U can choose the wrong magnetic order, or give one to a crystal that really has none.", "A U can give moments to a compound with one d electron that really has none, as it does the metal SrVO₃, and VO₂, whose ions really pair."], "structure": {"cell": {"a": 5.094, "c": 11.222}, "sites": [["Ca", "2a", 0, 0, 0], ["In", "2c", 0, 0.5, 0.25], ["Mo", "2b", 0, 0, 0.5], ["Mo", "2d", 0, 0.5, 0.75], ["O", "8g", 0.1682, 0.2413, 0.4142], ["O", "8g", 0.186, 0.7572, 0.8302]], "relaxed_in": "r²SCAN+U (U = 2.7 eV on Mo)", "starting_structure": "a calculated one from the Alexandria database"}, "values": {"mean_charges_e": {"Ca": 1.64, "In": 2.04, "Mo": 2.69, "O": -1.13}, "charges_of_unlike_sites_e": {"Mo1": 2.81, "Mo2": 2.58, "O1": -1.1, "O2": -1.16}, "mean_basin_volumes_Å3": {"Ca": 11.0, "In": 11.5, "Mo": 10.0, "O": 12.9}}, "ground_state": {"method": "r²SCAN+U", "program": "our DFT code", "energy_above_hull_meV_per_atom": 60, "magnetic_order": "antiferromagnetic"}, "run_times": {"this_property": ["Our DFT code, r²SCAN+U single point with Bader charges (24 atoms, 128 k-points, spin-polarised): 46 s on 16 vCPUs (AMD EPYC)."]}}